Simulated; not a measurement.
{"material": "amorphous SiO₂/largely crystalline HfO₂ with an oxide layer of 50% Sr and 50% Zr", "family": "dipole layers between amorphous silica and largely crystalline hafnia", "design": {"dopant": "Zr", "codopant": "Sr", "share": 50}, "added_cations_1e14_per_cm2": {"Sr": 3.63, "Zr": 3.63}, "method": "Learned potentials made this structure. NEP89 quenched the two films, and PET-MAD relaxed them, and then, with every mass set to 25 u, melted the middle of the stack at 5000 K, held it at 3200 K for 4.5 ps, cooled it to 1400 K in 9 ps and then to 100 K, and relaxed it. r²SCAN at 500 eV (PAW, Γ point, dipole correction) then relaxed it for up to 12 steps, towards 0.12 eV/Å. Atoms tagged 0 stayed where the potentials put them, and those tagged 2 moved as one body. The undoped stacks' and crystalline oxides' values were calculated beforehand in the DFT code, with the same PAW files. A threshold shift is the vacuum step of a blank, which is the same stack with a layer of HfO₂, less this stack's.", "check_against_measurements": "This method missed its check: for six elements, differences between mean shifts were 0.32 V off, where 0.25 was allowed and predicting no change gives 0.44. That supports a large change's direction, and not its size. The other quantities are unchecked. Measured with Sr alone, in other stacks: the most negative of five caps of unknown dose (Kirsch et al., Applied Physics Letters, 2008), whose shifts were 0.25 to 0.6 V in size (Sivasubramani et al., VLSI Symposium 2007). No measured shift was compared for Zr.", "limits": "There is no silicon channel, gate metal or fixed charge, and the layer was put at the interface by hand. The potentials have no explicit long-range electrostatics. PET-MAD's energies favour large dipoles more than r²SCAN's do, so it probably exaggerates differences between layers. The slab's free faces can set its gap. The melt's height is fixed by an assumed volume for each oxide, which the added thickness mostly repeats.", "note": "This is one small glass. Its step scatters from glass to glass by 0.6 to 1.2 V, depending on the layer, so only the mean of many is a prediction. A state's shares are as the DFT code divides it among the atoms, and another division would give other shares.", "zero_of_the_shifts": "The blank only adds HfO₂ to HfO₂, which should shift nothing, yet its vacuum step lies 0.26 ± 0.05 V from that of the stack with no layer, for an unknown cause. So the zero of these shifts is unsure by about that much, and those from the blank were mostly more negative than the measured ones.", "threshold_shift_of_all_cells_V": {"mean": -0.602, "standard_error": 0.078, "cells": 128, "mean_from_the_stack_with_no_layer": -0.338}, "r2SCAN": {"vacuum_step_hafnia_less_silica_eV": -1.697, "slab_gap_eV": 3.952, "highest_filled_state_shares": {"Si": 0.0, "O": 0.95, "Hf": 0.03, "Sr": 0.0, "Zr": 0.01}, "lowest_empty_state_shares": {"Si": 0.0, "O": 0.39, "Hf": 0.61, "Sr": 0.0, "Zr": 0.0}, "threshold_shift_V": -0.098, "largest_force_left_eV_per_angstrom": 0.098, "dopants": {"Sr": {"effective_coordination_number": 5.83, "oxygen_bond_angstrom": 2.575, "share_of_its_oxygens_on_Si": 0.39, "share_of_its_oxygens_on_Hf": 0.52}, "Zr": {"effective_coordination_number": 4.97, "oxygen_bond_angstrom": 2.052, "share_of_its_oxygens_on_Si": 0.44, "share_of_its_oxygens_on_Hf": 0.44}}, "Si_O_Si_bridges": 43, "oxygens_on_one_Si": 10, "O_O_bonds": 0}, "structure_from_the_learned_potentials": {"cell_angstrom": [10.5, 10.5, 29.0], "elements": "Si O O Si O O Si O O O O O O O O O O O Si Si O Si O O O O Si Si O O Si O O Si Si O Si O Si Si O O O O Si Si O O O O O O O Si Si O O O Si Si Si O O Si O O O Si O O O Si O O O O Hf O O O O Hf O O O O Hf O O O O O O Hf O Hf O O Hf O O O O Hf Hf Hf Hf Hf O Hf Hf Hf Hf O Hf Hf Hf O Hf O O O O Hf O Hf O O O O O O O O O O Hf O O Hf O Hf O O O O O O O Sr Sr O O Sr O O Zr Zr O Zr Zr O O Sr", "tags": "00100110100011011001000010011011101100100111100001101101110010010111010111121121111211222212122221221222112121112122112211122111221212221122211211111111111111111111", "positions_angstrom": [[9.808, 4.388, 6.024], [6.827, 3.411, 7.818], [10.406, 5.517, 9.978], [0.954, 9.727, 6.471], [6.502, 7.398, 5.475], [4.913, 6.883, 9.941], [2.862, 4.44, 9.144], [2.878, 5.903, 8.38], [8.632, 7.51, 9.799], [0.759, 0.532, 5.486], [5.803, 4.938, 6.027], [9.678, 7.114, 7.479], [4.659, 5.641, 12.472], [5.084, 0.56, 11.57], [9.866, 4.404, 7.639], [2.921, 8.28, 9.228], [7.866, 1.412, 11.779], [4.779, 7.23, 7.312], [6.358, 0.833, 6.459], [8.162, 1.93, 10.266], [8.28, 4.0, 5.63], [10.03, 7.358, 5.916], [0.396, 3.266, 5.531], [7.738, 0.859, 7.358], [6.103, 4.658, 10.287], [0.888, 8.255, 5.79], [6.811, 3.658, 6.221], [9.888, 6.891, 10.659], [2.759, 9.794, 11.283], [4.859, 0.7, 7.175], [10.343, 4.113, 9.153], [6.706, 6.868, 11.814], [4.28, 4.586, 17.823], [3.263, 0.778, 7.61], [5.867, 3.522, 9.136], [2.973, 4.715, 10.703], [3.914, 7.117, 8.655], [10.159, 9.804, 7.493], [6.415, 1.114, 12.504], [6.037, 6.415, 6.67], [4.265, 3.652, 8.637], [7.456, 5.017, 13.558], [6.078, 2.54, 13.235], [1.422, 3.665, 8.96], [5.53, 5.933, 11.128], [0.844, 1.93, 6.336], [7.196, 6.24, 7.829], [6.655, 10.052, 5.478], [10.175, 5.834, 5.349], [2.853, 1.908, 11.613], [7.987, 7.668, 14.041], [2.39, 1.992, 6.899], [0.594, 8.01, 10.632], [3.56, 0.676, 10.867], [7.415, 8.677, 5.872], [9.281, 6.49, 12.11], [9.24, 3.15, 9.953], [3.401, 0.86, 9.255], [9.21, 0.554, 8.005], [8.287, 7.394, 8.247], [2.133, 2.494, 12.943], [6.299, 2.237, 5.614], [8.869, 8.301, 5.228], [2.206, 8.323, 10.711], [10.222, 1.77, 7.536], [7.985, 2.925, 15.055], [6.586, 2.226, 9.852], [6.804, 3.64, 14.251], [7.6, 8.695, 7.515], [8.891, 0.63, 9.574], [2.43, 9.941, 7.139], [7.861, 6.512, 12.942], [6.344, 9.105, 20.116], [0.446, 8.889, 15.096], [8.159, 4.537, 18.04], [6.292, 9.011, 23.761], [4.635, 3.804, 19.679], [5.825, 7.86, 15.455], [2.794, 9.014, 23.763], [9.619, 9.754, 19.715], [2.674, 10.035, 20.148], [0.993, 7.029, 15.581], [5.837, 10.308, 16.037], [4.539, 6.608, 21.758], [9.981, 7.199, 19.912], [2.896, 7.373, 16.387], [4.537, 2.61, 23.334], [9.79, 6.572, 23.719], [1.041, 9.333, 21.949], [2.791, 3.759, 23.772], [9.766, 4.371, 20.139], [6.288, 1.317, 23.705], [3.09, 2.453, 19.687], [2.791, 10.448, 22.229], [1.033, 1.362, 21.75], [6.293, 10.448, 22.232], [4.537, 1.358, 21.749], [6.318, 4.895, 20.178], [9.792, 10.452, 22.235], [9.792, 9.016, 23.767], [2.672, 7.509, 19.608], [4.542, 9.331, 21.943], [8.041, 1.361, 21.753], [4.542, 7.864, 23.339], [1.204, 3.544, 19.823], [7.877, 3.459, 19.645], [1.038, 2.61, 23.339], [2.773, 6.113, 18.023], [6.286, 3.759, 23.762], [9.837, 0.584, 17.864], [9.732, 5.882, 18.23], [0.973, 8.538, 19.426], [8.044, 7.864, 23.34], [4.742, 7.397, 18.181], [6.289, 5.199, 22.238], [2.79, 5.2, 22.245], [4.391, 8.691, 19.7], [1.398, 6.2, 13.872], [1.042, 7.866, 23.344], [9.789, 1.32, 23.71], [2.278, 4.933, 16.145], [4.207, 10.028, 18.202], [0.168, 1.382, 16.226], [9.791, 5.202, 22.246], [8.044, 6.61, 21.757], [3.639, 3.599, 15.897], [0.786, 1.822, 18.888], [8.573, 1.869, 18.64], [8.042, 4.084, 21.952], [8.045, 9.333, 21.947], [2.838, 4.922, 20.141], [2.791, 6.571, 23.715], [8.066, 7.288, 18.224], [2.787, 1.317, 23.7], [1.04, 4.086, 21.957], [6.294, 6.569, 23.71], [8.201, 8.235, 19.912], [1.145, 3.723, 12.621], [4.536, 4.082, 21.947], [8.039, 2.613, 23.339], [9.788, 3.761, 23.772], [2.634, 0.913, 18.51], [9.94, 5.857, 16.191], [1.037, 6.613, 21.762], [3.133, 1.854, 16.738], [1.226, 9.958, 17.842], [1.055, 4.805, 18.342], [6.66, 10.323, 13.465], [3.259, 9.688, 15.007], [6.791, 1.753, 16.926], [10.289, 3.646, 14.979], [1.418, 1.308, 13.76], [5.628, 4.004, 15.387], [6.405, 5.953, 16.998], [6.055, 2.552, 19.129], [8.466, 10.169, 16.64], [1.429, 0.05, 15.316], [2.616, 5.334, 12.554], [2.789, 7.333, 11.823], [4.411, 8.883, 16.465], [7.325, 9.305, 15.17], [3.21, 3.336, 13.906], [0.833, 7.292, 17.806], [4.609, 8.604, 13.016]]}, "structure_after_r2SCAN": {"cell_angstrom": [10.5, 10.5, 29.0], "elements": "Si O O Si O O Si O O O O O O O O O O O Si Si O Si O O O O Si Si O O Si O O Si Si O Si O Si Si O O O O Si Si O O O O O O O Si Si O O O Si Si Si O O Si O O O Si O O O Si O O O O Hf O O O O Hf O O O O Hf O O O O O O Hf O Hf O O Hf O O O O Hf Hf Hf Hf Hf O Hf Hf Hf Hf O Hf Hf Hf O Hf O O O O Hf O Hf O O O O O O O O O O Hf O O Hf O Hf O O O O O O O Sr Sr O O Sr O O Zr Zr O Zr Zr O O Sr", "tags": "00100110100011011001000010011011101100100111100001101101110010010111010111121121111211222212122221221222112121112122112211122111221212221122211211111111111111111111", "positions_angstrom": [[9.808, 4.388, 6.024], [6.827, 3.411, 7.818], [10.449, 5.566, 9.926], [0.954, 9.727, 6.471], [6.502, 7.398, 5.475], [4.924, 6.902, 9.931], [2.874, 4.444, 9.136], [2.878, 5.903, 8.38], [8.64, 7.539, 9.79], [0.759, 0.532, 5.486], [5.803, 4.938, 6.027], [9.678, 7.114, 7.479], [4.676, 5.699, 12.467], [5.115, 0.528, 11.466], [9.866, 4.404, 7.639], [2.922, 8.29, 9.204], [7.918, 1.473, 11.75], [4.779, 7.23, 7.312], [6.358, 0.833, 6.459], [8.188, 1.968, 10.233], [8.28, 4.0, 5.63], [10.03, 7.358, 5.916], [0.396, 3.266, 5.531], [7.738, 0.859, 7.358], [6.105, 4.661, 10.279], [0.888, 8.255, 5.79], [6.811, 3.658, 6.221], [9.909, 6.919, 10.623], [2.749, 9.831, 11.24], [4.859, 0.7, 7.175], [10.367, 4.141, 9.145], [6.726, 6.888, 11.758], [4.269, 4.728, 17.518], [3.263, 0.778, 7.61], [5.865, 3.525, 9.131], [3.048, 4.747, 10.678], [3.914, 7.117, 8.655], [10.159, 9.804, 7.493], [6.436, 1.12, 12.376], [6.037, 6.415, 6.67], [4.265, 3.652, 8.637], [7.475, 4.981, 13.41], [6.016, 2.54, 13.071], [1.438, 3.667, 8.97], [5.532, 5.94, 11.11], [0.844, 1.93, 6.336], [7.196, 6.24, 7.829], [6.655, 10.052, 5.478], [10.175, 5.834, 5.349], [2.936, 1.976, 11.481], [8.036, 7.594, 14.017], [2.39, 1.992, 6.899], [0.59, 8.06, 10.611], [3.582, 0.682, 10.816], [7.415, 8.677, 5.872], [9.295, 6.471, 12.049], [9.254, 3.192, 9.938], [3.41, 0.855, 9.222], [9.21, 0.554, 8.005], [8.287, 7.394, 8.247], [2.118, 2.564, 12.742], [6.299, 2.237, 5.614], [8.869, 8.301, 5.228], [2.201, 8.36, 10.68], [10.222, 1.77, 7.536], [7.956, 2.869, 14.853], [6.595, 2.231, 9.844], [6.786, 3.617, 14.073], [7.6, 8.695, 7.515], [8.906, 0.65, 9.572], [2.43, 9.941, 7.139], [7.882, 6.497, 12.864], [6.341, 9.286, 19.78], [0.403, 8.998, 14.8], [8.131, 4.68, 17.734], [6.294, 9.157, 23.42], [4.63, 3.957, 19.375], [5.738, 7.94, 15.11], [2.795, 9.16, 23.422], [9.642, 9.933, 19.421], [2.66, 10.175, 19.828], [0.918, 7.14, 15.297], [5.894, 10.322, 15.842], [4.54, 6.754, 21.418], [9.953, 7.37, 19.61], [2.84, 7.518, 16.069], [4.538, 2.756, 22.994], [9.792, 6.718, 23.379], [1.042, 9.479, 21.609], [2.792, 3.905, 23.432], [9.761, 4.539, 19.807], [6.289, 1.463, 23.365], [3.085, 2.606, 19.377], [2.792, 10.594, 21.889], [1.034, 1.508, 21.409], [6.294, 10.594, 21.892], [4.538, 1.504, 21.408], [6.309, 5.057, 19.845], [9.793, 10.598, 21.895], [9.794, 9.162, 23.427], [2.663, 7.668, 19.27], [4.543, 9.477, 21.603], [8.042, 1.507, 21.413], [4.544, 8.01, 22.999], [1.208, 3.692, 19.497], [7.866, 3.608, 19.332], [1.039, 2.756, 22.999], [2.758, 6.256, 17.696], [6.287, 3.905, 23.422], [9.838, 0.751, 17.57], [9.709, 6.013, 17.942], [0.964, 8.682, 19.106], [8.045, 8.01, 22.999], [4.742, 7.535, 17.862], [6.29, 5.345, 21.898], [2.791, 5.346, 21.904], [4.388, 8.84, 19.37], [1.216, 6.243, 13.615], [1.043, 8.012, 23.004], [9.79, 1.466, 23.37], [2.289, 5.079, 15.838], [4.193, 10.172, 17.891], [0.152, 1.524, 15.93], [9.792, 5.348, 21.905], [8.045, 6.756, 21.417], [3.626, 3.704, 15.673], [0.788, 1.974, 18.579], [8.561, 2.03, 18.332], [8.043, 4.23, 21.612], [8.046, 9.479, 21.606], [2.841, 5.082, 19.813], [2.792, 6.717, 23.375], [8.05, 7.437, 17.899], [2.788, 1.463, 23.36], [1.041, 4.232, 21.617], [6.295, 6.714, 23.37], [8.201, 8.416, 19.564], [1.13, 3.782, 12.398], [4.537, 4.227, 21.607], [8.04, 2.759, 22.999], [9.789, 3.907, 23.431], [2.62, 1.05, 18.222], [9.893, 5.951, 15.927], [1.038, 6.759, 21.421], [3.11, 1.955, 16.45], [1.227, 10.101, 17.513], [1.058, 4.941, 18.023], [6.727, 10.314, 13.298], [3.262, 9.855, 14.74], [6.729, 1.789, 16.715], [10.218, 3.749, 14.685], [1.38, 1.372, 13.501], [5.627, 4.022, 15.192], [6.411, 6.068, 16.645], [6.038, 2.69, 18.861], [8.499, 10.232, 16.435], [1.405, 0.139, 15.066], [2.61, 5.379, 12.496], [2.807, 7.368, 11.768], [4.381, 8.99, 16.163], [7.376, 9.329, 14.989], [3.178, 3.419, 13.708], [0.801, 7.422, 17.505], [4.714, 8.6, 12.801]]}, "run_times": ["melt and quench of 2 cells with the learned potential PET-MAD, 64 runs (164 atoms): 3,184 to 4,962 s each on 4 vCPUs (AMD EPYC, Intel Xeon).", "r²SCAN relaxation, 128 runs (164 atoms): 120 to 1,260 s each on 16 vCPUs (AMD EPYC, Intel Xeon).", "HSE06 single point, 4 runs (164 atoms): 461 to 1,024 s each on 16 vCPUs (AMD EPYC, Intel Xeon)."]}